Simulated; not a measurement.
{"formula": "V3Si", "space_group": "Pm-3n", "property": "the elastic constants, and the bulk, shear and Young's moduli, in a hybrid", "method": {"name": "small strains in a hybrid, starting from the crystal as relaxed in r²SCANh", "program": "dft", "run_in": "r²SCANh", "in_general": "The crystal is strained slightly along each independent direction, in the hybrid that relaxed it and its own magnetic order. Each cell's atoms are relaxed on a coarse k-mesh, and r²SCAN's change of stress on a fine one corrects for that, except in a magnetic or correlated insulator, or where a strain nearly closes r²SCAN's gap. The moduli are Hill's means at 0 K. The DFT code relaxes the crystal and each strained cell's atoms, and gives the stresses. Our own scripts combine them and fit the constants."}, "caution": "Some of these results are doubtful; see the notes after them.", "values": {"bulk_modulus_in_GPa": 213, "shear_modulus_in_GPa": 78, "Young's_modulus_in_GPa": 208}, "structure": {"cell": {"a": 4.661}, "sites": [["V", "6c", 0.25, 0, 0.5], ["Si", "2a", 0, 0, 0]], "relaxed_in": "r²SCANh", "starting_structure": "a measured one from the Crystallography Open Database"}, "notes_on_the_results": {"notes": ["The DFT code strained the relaxed crystal in r²SCANh. Its largest moment is 0.23 μB. Its stresses are corrected for a coarse k-mesh by runs of r²SCAN. r²SCAN has next to no gap there, so that correction is rough. With unscreened exchange a metal's shear constants may be further off.", "Elastic constants in GPa (atoms relaxed under strains of about 2%): C₁₁ = 322, C₁₂ = 159, C₄₄ = 75.1.", "A polycrystal, by Hill's mean: bulk modulus 213 GPa, shear modulus 77.6 GPa, Young's modulus 208 GPa, Poisson's ratio 0.34.", "With 256 k-points on the coarse mesh in place of 108, the bulk and shear moduli are 212 and 77.7 GPa, and single strains' stiffnesses move by up to 2%.", "Held at the hybrid's lattice and not its own, and with its atoms relaxed, r²SCAN gives a bulk modulus of 215 GPa and a shear modulus of 89.1 GPa."], "on_the_method": {"caveats": ["The DFT code strained the relaxed crystal in r²SCANh. Its largest moment is 0.23 μB. Its stresses are corrected for a coarse k-mesh by runs of r²SCAN.", "r²SCAN has next to no gap there, so that correction is rough. With unscreened exchange a metal's shear constants may be further off.", "With 256 k-points on the coarse mesh in place of 108, the bulk and shear moduli are 212 and 77.7 GPa, and single strains' stiffnesses move by up to 2%."]}}, "run_times": {"this_calculation": ["r²SCAN relaxation in a fixed cell for the elastic constants, 3 runs (8 atoms, 15×15×15 k-mesh, spin-polarised): from 14 s (1 step) to 3.0 min (4 steps) on 16 vCPUs (AMD EPYC), summing to 6.0 min.", "r²SCANh relaxation in a fixed cell for the elastic constants, 4 runs (8 atoms, 108 k-points, spin-polarised): from 45 s (1 step) to 5.8 min (7 steps) on 16 vCPUs (AMD EPYC), summing to 14 min.", "r²SCAN single point for the elastic constants, 10 runs (8 atoms, spin-polarised): from 7 s (108 k-points) to 42 s (256 k-points) on 4 vCPUs (Intel Xeon), summing to 4.3 min.", "r²SCAN single point for the elastic constants, 3 runs (8 atoms, 15×15×15 k-mesh, spin-polarised): 13 to 79 s each on 16 vCPUs, summing to 2.3 min.", "r²SCANh single point for the elastic constants, 2 runs (8 atoms, 256 k-points, spin-polarised): 13 to 15 min each on 16 vCPUs (Intel Xeon).", "Together these used 14 vCPU-hours."]}}